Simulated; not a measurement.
{"formula": "Nb2CrRh9", "space_group": "P4/mmm", "property": "electric field gradients and quadrupole couplings", "method": {"name": "r²SCAN", "program": "dft", "known_error": "In our tests on 74 crystals, none a known magnet or with a U, 83 quadrupole couplings lay typically 10% from the measured ones, but small ones can be far off, and in four salts with nearly degenerate d orbitals Fe's Mössbauer splittings were mostly 1.6 to 3 times too large."}, "notes": ["The gradients are for atoms at rest. Vzz is the tensor's principal value of largest size. A coupling is the size of eQVzz/h, for the isotope's tabulated quadrupole moment Q (Stone, IAEA, INDC(NDS)-0833, 2021). A site's number counts its element's sites in the structure's order.", "The gradients are those of the magnetic state, whose order, uneven filling of the orbitals or slight distortion can give a site a gradient or an asymmetry that the structure's symmetry forbids. Where it makes a site's atoms differ, the largest is given. An NQR line leaves out the hyperfine field of that order, which would split it.", "The remaining notes are on the crystal's structure and ground state.", "r²SCAN puts the magnetic metals Cr, Fe and Co too low in energy beside many of their compounds, so one that has been made can seem unstable, most of all where that element is among its competing phases.", "r²SCAN can give a metal moments that are too large, or that the real one lacks, and can choose the wrong order."], "caution": "Some of these results are doubtful; see the notes after them.", "structure": {"cell": {"a": 3.843, "c": 11.512}, "sites": [["Nb", "2g", 0, 0, 0.3301], ["Cr", "1a", 0, 0, 0], ["Rh", "1c", 0.5, 0.5, 0], ["Rh", "2e", 0, 0.5, 0.5], ["Rh", "2h", 0.5, 0.5, 0.3321], ["Rh", "4i", 0, 0.5, 0.163]], "relaxed_in": "r²SCAN", "starting_structure": "a calculated one from the Alexandria database"}, "values": {"sites": {"Nb": {"Vzz_1e21_V_per_m2": -0.65, "asymmetry": 0.0, "Vzz_axis": "along c", "isotope": "93Nb", "quadrupole_coupling_size_MHz": 5.06, "highest_NQR_line_MHz": 0.844}, "Cr": {"Vzz_1e21_V_per_m2": 0.74, "asymmetry": 0.0, "isotope": "53Cr", "quadrupole_coupling_size_MHz": 2.68, "highest_NQR_line_MHz": 1.34}, "Rh1": {"Vzz_1e21_V_per_m2": -1.37, "asymmetry": 0.0}, "Rh2": {"Vzz_1e21_V_per_m2": -3.1, "asymmetry": 0.34}, "Rh3": {"Vzz_1e21_V_per_m2": -3.91, "asymmetry": 0.0}, "Rh4": {"Vzz_1e21_V_per_m2": -2.4, "asymmetry": 0.21}}}, "ground_state": {"method": "r²SCAN", "program": "dft", "energy_above_hull_meV_per_atom": 24, "magnetic_order": "antiferromagnetic", "kind_of_order_is_decided_in_this_method": false}, "notes_on_the_results": {"notes": ["By Löwdin's projections, Nb's d orbitals hold 4.11 electrons, and dxy + dx²−y² − (dxz + dyz)/2 − dz² is −0.02, with z along the axis of Vzz. These counts move charge from anions to cations, so they compare only between sites with like neighbours, and to about 0.03 electron. A positive imbalance makes Vzz more positive, but uneven p orbitals, which aren't counted, often outweigh it.", "At Cr, Rh1, Rh2, Rh3 and Rh4, a coarser mesh of k-points may change the gradient by up to a quarter, or by 0.04 × 10²¹ V/m² where it is small.", "The remaining notes are on the crystal's structure and ground state.", "The magnetic order is undecided, since the lowest states are too close to rank with confidence."]}, "run_times": {"this_property": ["r²SCAN single point with electric field gradients, 2 runs (24 atoms, spin-polarised): 61 s (324 k-points) and 1.9 min (576 k-points) on 16 vCPUs (Intel Xeon).", "r²SCAN single point (24 atoms, 324 k-points, spin-polarised): 1.7 min on 16 vCPUs (Intel Xeon).", "Together these used 74 vCPU-minutes."]}}